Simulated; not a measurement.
{"formula": "ZrNb3C4", "space_group": "R-3m", "property": "plasma frequency and Fermi velocity", "method": {"name": "r²SCAN", "program": "The DFT code and BoltzTraP2 26.3.1", "known_error": "In our tests on 28 metals, its plasma frequencies missed the measured ones by 13% in the median and were mostly too high, most of all in the magnets Fe and FeSn, at 1.7 and 2.6 times the measured."}, "notes": ["BoltzTraP2 interpolated the bands from 728 irreducible k-points. The sums over the Fermi surface are at 300 K, without spin–orbit coupling. The plasma frequency is Drude's, unscreened. All electrons are taken to have one mean free path λ, which isn't calculated. Correlations that make electrons heavier are left out."], "values": {"plasma_frequency_eV": 5.49, "rms_fermi_velocity_1e5_m_per_s": 6.33, "resistivity_times_mean_free_path_1e-16_ohm_m2": 10.9, "lowest_plasma_frequency_eV": 5.27, "highest_plasma_frequency_eV": 5.6, "resistivity_times_mean_free_path_along_best_axis_1e-16_ohm_m2": 10.5, "resistivity_times_mean_free_path_along_worst_axis_1e-16_ohm_m2": 11.7}, "structure": {"cell": {"a": 3.205, "c": 31.448}, "sites": [["Zr", "3a", 0, 0, 0], ["Nb", "3b", 0, 0, 0.5], ["Nb", "6c", 0, 0, 0.2482], ["C", "6c", 0, 0, 0.1259], ["C", "6c", 0, 0, 0.3778]], "relaxed_in": "r²SCAN", "starting_structure": "a calculated one from the Materials Project"}, "ground_state": {"method": "r²SCAN", "program": "dft", "energy_above_hull_meV_per_atom": 9, "magnetic_order": "none"}, "notes_on_the_results": {"notes": ["The plasma frequency is 5.60 eV in the ab plane and 5.27 along c, with a root mean square of 5.49.", "The resistivity times λ is 10.5 × 10⁻¹⁶ Ω m² in the ab plane and 11.7 along c, with a harmonic mean of 10.9."]}, "run_times": {"this_property": ["r²SCAN single point with band energies, 2 runs (8 atoms, 432 k-points): 8 s (bands at 198 k-points) and 10 s (bands at 111 k-points) on 4 vCPUs (AMD EPYC).", "r²SCAN single point with band energies, 3 runs (8 atoms, 432 k-points): from 7 s (bands at 320 k-points) to 8 s (bands at 728 k-points) on 16 vCPUs (AMD EPYC), summing to 23 s.", "BoltzTraP2, band interpolation and Boltzmann transport, 3 runs (8 atoms, 5 bands): from 7 s (111 irreducible k-points) to 9 s (728 irreducible k-points) on 4 vCPUs (AMD EPYC), summing to 24 s.", "Together these used 8.9 vCPU-minutes."]}}